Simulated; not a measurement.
{"formula": "Ba5CaTe6", "space_group": "C2/m", "property": "phonon spectrum", "method": {"name": "harmonic phonons by finite displacements in r²SCAN+rVV10", "program": "The DFT code for the forces and phonopy 4.13 for the interpolation, with our own scripts for the force constants and sums", "known_error": "In our tests of r²SCAN on insulators without moments, the highest optical frequency at Γ, without any longitudinal shift, was typically 1.3% from the measured one (91 crystals) and the entropy at 298 K 1.2% (62), with nine in ten within about 6 and 4%, but one soft polar mode was 30% too low."}, "notes": ["The force constants are from frozen waves at 6 distinct wavevectors, on a superlattice that is at least 16 Å across.", "The LO–TO splitting is from Born charges and ε∞ found by perturbation theory with r²SCAN.", "The optical frequencies at Γ are without the shift of the longitudinal modes.", "The sums over the modes are given whether or not the crystal survives to each temperature, and leave out anharmonicity and thermal expansion.", "An instability between the calculated wavevectors could be missed, as could a weak one to a uniform strain.", "The Debye temperature is that of a Debye spectrum with the same mean frequency, and can lie far from the usual one, which rests on the sound waves.", "The dispersion's lines are in the reciprocal axes of the conventional cell, and run from Γ up to the wave that doubles the primitive cell. A point with * is interpolated, which is least sure for the lowest branches, and can make a real mode imaginary. At ζ = 0 the longitudinal modes have their shift for that direction.", "Wavevectors q are in the reciprocal axes of the conventional cell. After ≡ comes the shortest equivalent one.", "The values leave out spin–orbit coupling.", "The remaining notes are on the crystal's structure and ground state.", "The gap in r²SCAN+rVV10 is typically 20 to 30% too narrow, by our tests.", "With spin–orbit coupling a gap in r²SCAN+rVV10 is usually too narrow, so it needn't be nearer the real one than the gap without."], "structure": {"cell": {"a": 8.469, "b": 14.666, "c": 8.464, "beta": 109.54}, "sites": [["Ba", "2a", 0, 0, 0], ["Ba", "4g", 0, 0.3306, 0], ["Ba", "4h", 0, 0.1658, 0.5], ["Ca", "2d", 0, 0.5, 0.5], ["Te", "4i", 0.2625, 0, 0.7427], ["Te", "8j", 0.2396, 0.3404, 0.7407]], "relaxed_in": "r²SCAN+rVV10", "starting_structure": "a calculated one from the Alexandria database"}, "values": {"has_imaginary_modes": false, "highest_frequency_cm-1": 162, "optical_frequencies_at_gamma_cm-1": [57, 59, 59, 59, 64, 65, 65, 70, 72, 76, 76, 78, 85, 85, 86, 91, 92, 94, 96, 97, 99, 103, 107, 108, 110, 111, 111, 112, 112, 115, 132, 134, 142], "highest_longitudinal_frequency_at_gamma_cm-1": 162, "frequencies_at_zone_boundary_cm-1": {"q = (1, 0, 0) ≡ (0, 1, 0)": [33, 35, 43, 43, 53, 56, 58, 62, 64, 65, 68, 69, 72, 74, 76, 76, 79, 86, 91, 92, 93, 96, 101, 102, 104, 109, 110, 110, 112, 112, 113, 115, 129, 131, 143, 156], "q = (1/2, 1/2, 0)": [35, 39, 47, 52, 52, 55, 56, 61, 64, 69, 71, 71, 72, 74, 76, 77, 79, 81, 81, 94, 101, 101, 102, 102, 106, 106, 108, 109, 110, 111, 114, 115, 130, 133, 136, 152], "q = (1/2, 1/2, 1/2)": [40, 42, 42, 46, 46, 46, 50, 51, 64, 66, 71, 72, 73, 76, 77, 83, 85, 85, 87, 94, 98, 98, 101, 104, 104, 106, 107, 110, 111, 112, 113, 114, 125, 137, 142, 147], "q = (1, 0, 1/2) ≡ (0, 1, 1/2)": [41, 41, 44, 46, 51, 54, 58, 58, 59, 60, 64, 71, 73, 76, 80, 80, 87, 88, 91, 92, 98, 98, 100, 102, 105, 108, 109, 109, 110, 110, 115, 118, 121, 136, 140, 142], "q = (0, 0, 1/2)": [43, 44, 47, 48, 58, 59, 61, 61, 61, 62, 66, 66, 67, 72, 76, 77, 87, 87, 88, 91, 97, 98, 98, 100, 104, 106, 108, 110, 112, 112, 114, 115, 132, 134, 138, 161]}, "dispersion_cm-1": {"(ζ, 0, 0)": {"ζ = 0": [0, 0, 0, 57, 59, 59, 59, 64, 65, 65, 70, 72, 76, 78, 79, 85, 86, 87, 91, 92, 94, 96, 97, 101, 104, 107, 108, 111, 111, 111, 112, 115, 125, 134, 141, 160], "ζ = 1/2*": [42, 42, 46, 46, 53, 56, 58, 59, 61, 62, 66, 66, 69, 76, 79, 79, 86, 87, 90, 92, 97, 97, 101, 102, 105, 106, 109, 110, 111, 111, 114, 117, 123, 134, 138, 154], "ζ = 1": [33, 35, 43, 43, 53, 56, 58, 62, 64, 65, 68, 69, 72, 74, 76, 76, 79, 86, 91, 92, 93, 96, 101, 102, 104, 109, 110, 110, 112, 112, 113, 115, 129, 131, 143, 156]}, "(0, ζ, 0)": {"ζ = 0": [0, 0, 0, 57, 59, 59, 59, 64, 65, 65, 70, 72, 76, 76, 79, 85, 85, 89, 91, 92, 94, 96, 97, 99, 103, 108, 110, 110, 111, 112, 112, 115, 123, 132, 142, 160], "ζ = 1/2*": [17, 29, 37, 48, 50, 57, 58, 60, 64, 66, 68, 73, 75, 75, 76, 78, 86, 90, 91, 91, 93, 96, 102, 103, 107, 107, 108, 109, 111, 112, 113, 115, 125, 135, 140, 158], "ζ = 1": [33, 35, 43, 43, 53, 56, 58, 62, 64, 65, 68, 69, 72, 74, 76, 76, 79, 86, 91, 92, 93, 96, 101, 102, 104, 109, 110, 110, 112, 112, 113, 115, 129, 131, 143, 156]}, "(0, 0, ζ)": {"ζ = 0": [0, 0, 0, 57, 59, 59, 59, 64, 65, 65, 72, 72, 76, 76, 78, 85, 86, 86, 91, 92, 94, 96, 97, 100, 106, 107, 108, 111, 111, 111, 112, 115, 130, 134, 134, 162], "ζ = 1/4*": [24, 24, 33, 57, 58, 58, 60, 61, 64, 65, 66, 69, 71, 76, 78, 82, 87, 88, 90, 92, 94, 96, 98, 99, 102, 107, 109, 110, 111, 112, 114, 114, 132, 134, 136, 161], "ζ = 1/2": [43, 44, 47, 48, 58, 59, 61, 61, 61, 62, 66, 66, 67, 72, 76, 77, 87, 87, 88, 91, 97, 98, 98, 100, 104, 106, 108, 110, 112, 112, 114, 115, 132, 134, 138, 161]}}, "density_of_states": {"bin_width_cm-1": 10, "percent_of_modes": [0, 0, 1, 3, 7, 9, 11, 13, 8, 10, 14, 13, 2, 4, 3, 2, 0]}, "mean_frequency_cm-1": 87, "mean_frequency_by_element_cm-1": {"Ba": 83, "Ca": 128, "Te": 83}, "debye_temperature_of_the_mean_frequency_K": 167, "widest_gap_cm-1": 0, "zero_point_energy_meV_per_atom": 16.2, "vibrational_free_energy_meV_per_atom": {"50 K": 14, "100 K": 6, "200 K": -27, "298 K": -71, "600 K": -253, "1000 K": -555}, "vibrational_entropy_J_per_K_mol_atoms": {"50 K": 9.7, "100 K": 22.7, "200 K": 38.8, "298 K": 48.5, "600 K": 65.8, "1000 K": 78.5}, "isochoric_heat_capacity_J_per_K_mol_atoms": {"50 K": 15.2, "100 K": 21.7, "200 K": 24.1, "298 K": 24.5, "600 K": 24.8, "1000 K": 24.9}, "isochoric_specific_heat_at_298_K_J_per_g_K": 0.197, "mean_on_site_force_constant_N_per_m": {"Ba": 62, "Ca": 40, "Te": 57}, "rms_displacement_along_one_axis_at_298_K_Å": {"Ba": 0.115, "Ca": 0.127, "Te": 0.116}, "rms_displacement_along_one_axis_at_0_K_Å": {"Ba": 0.042, "Ca": 0.06, "Te": 0.043}, "rms_displacement_by_axis_at_298_K_Å": {"Ba": {"a": 0.115, "b": 0.114, "c": 0.115}, "Ca": {"a": 0.127, "b": 0.126, "c": 0.128}, "Te": {"a": 0.116, "b": 0.115, "c": 0.116}}}, "ground_state": {"method": "r²SCAN+rVV10", "program": "dft", "energy_above_hull_meV_per_atom": 24, "magnetic_order": "none"}, "notes_on_the_results": {"notes": ["The zone's boundary is listed only where a wave doubles the cell. The softest mode there has 54% of its kinetic energy on Ba and 46% on Te.", "The spectrum has no gap wider than 6 cm⁻¹."]}, "run_times": {"this_property": ["r²SCAN+rVV10 single point, 99 runs: from 11 s (12 atoms, 4×4×4 k-mesh) to 49 s (24 atoms, 32 k-points) on 16 vCPUs, summing to 51 min.", "r²SCAN DFPT permittivity and Born charges with their ground state (12 atoms, 36 k-points, further k-points of its own for the field's response): 47 s on 16 vCPUs (AMD EPYC).", "phonopy, phonon spectrum and thermal properties from given force constants (12 atoms): 3 s on 4 vCPUs (AMD EPYC).", "phonopy, phonon density of states from given force constants (12 atoms): 2 s on 4 vCPUs (AMD EPYC).", "phonopy, phonon dispersion from given force constants (12 atoms): 2 s on 4 vCPUs (AMD EPYC).", "Together these used 14 vCPU-hours."]}}